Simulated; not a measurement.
{"formula": "GeS", "space_group": "Pnma", "property": "point defect", "of": {"defect": "Ga on Ge's site"}, "method": {"name": "DD-RSH-CAM supercell at one k-point, with the atoms held where r²SCAN+rVV10 left them after a search in PBEsol, and corrected for its size", "program": "VASP 6.6.1, with our DFT code for the band gap and the permittivities, and pydefect 0.10.1 for the correction", "known_error": "Seventeen donors' levels were 0.19 eV from measured ones on average, but the six deeper than 0.1 eV were 0.4 off and the worst 1.7."}, "notes": ["Charges from +1 to −1 were calculated, in a supercell of 48 atoms whose images lie 9.6 Å apart. There, at one mean-value k-point, away from Γ, VASP relaxed seven defect structures with PBEsol, and then, with r²SCAN+rVV10, the best at each charge that the defect held. A relaxation stops, often at its first step in the second functional, once it is predicted to gain under 4 meV more in the first or 8 meV in the second, and that gain is counted. One that runs out of steps may have up to 50 meV left. The size correction (after Kumagai and Oba) uses a static permittivity of 16 to 20 by axis.", "Only the nearest neighbours are listed, so longer bonds may be left out.", "The remaining notes are on the crystal's structure and ground state.", "The gap in r²SCAN+rVV10 is typically 20 to 30% too narrow, by our tests."], "structure": {"cell": {"a": 10.573, "b": 3.605, "c": 4.424}, "sites": [["Ge", "4c", 0.1244, 0.25, 0.1302], ["S", "4c", 0.3476, 0.25, 0.9902]], "relaxed_in": "r²SCAN+rVV10", "starting_structure": "a measured one from the Crystallography Open Database"}, "values": {"host_band_gap_eV": 1.65, "stable_charges": [1, 0, -1], "transition_levels": [{"charges": "+1/0", "above_valence_band_eV": 0.49, "below_conduction_band_eV": 1.15}, {"charges": "0/-1", "above_valence_band_eV": 0.74, "below_conduction_band_eV": 0.91}]}, "ground_state": {"method": "r²SCAN+rVV10", "program": "our DFT code", "energy_above_hull_meV_per_atom": 20, "magnetic_order": "none"}, "notes_on_the_results": {"notes": ["VASP then ran DD-RSH-CAM on three of the defect's structures and on the perfect cell, with the atoms held. Those are the states that were stable in r²SCAN or might become so, and the hybrid hasn't tested any other charge. The valence-band top is the perfect cell's highest level, moved by r²SCAN's step from its k-point to the true top, and the gap of 1.6 eV is DD-RSH-CAM's by our DFT code. DD-RSH-CAM's share of exact exchange falls from 100% at short range to 9% at long range, which is the inverse of the crystal's electronic permittivity, and is half way between at 0.4 Å.", "As the Fermi level rises through the gap, the defect's charge goes from +1 to 0, then −1. (+1/0) lies 0.49 eV above the valence-band top and 1.15 eV below the conduction-band bottom. (0/−1) lies 0.74 eV above the valence-band top and 0.91 eV below the conduction-band bottom.", "Counting from the valence-band top, the study from r²SCAN+rVV10's energies, in HSE06's gap of 1.7 eV, has (+1/0) at 0.34 eV; (0/−1) at 0.64 eV. That puts (+1/0) 1.35 eV and (0/−1) 1.05 eV below HSE06's conduction-band bottom.", "At a charge of −1, it has 3 S at 2.56 Å and 2 Ge at 3.08 Å, where Ge had 3 S at 2.43 Å. At a charge of 0, with one unpaired electron and 37% of the atoms' spin on one Ga, it has 3 S at 2.42 Å, where Ge had 3 S at 2.43 Å. At a charge of +1, it has 3 S at 2.29 to 2.33 Å, where Ge had 3 S at 2.43 Å, and lies 0.3 Å off the site."]}, "run_times": {"this_property": ["Our DFT code, r²SCAN DFPT permittivity and Born charges with their ground state (8 atoms, 120 k-points, 576-point k-mesh for the density and further k-points of its own for the field's response): 35 s on 16 vCPUs (AMD EPYC).", "Our DFT code, RPA@r²SCAN dielectric matrix at one q-point with its ground state (8 atoms, 4 k-points, 703 empty bands, 150 eV screening cutoff): 10 s on 16 vCPUs (AMD EPYC).", "Our DFT code, DD-RSH-CAM single point (8 atoms, 96 k-points): 46 s on 16 vCPUs (AMD EPYC).", "Our DFT code, DD-RSH-CAM's screened stand-in single point with band energies (8 atoms, 96 k-points, bands at 3 k-points): 66 s on 16 vCPUs (AMD EPYC).", "Our DFT code, r²SCAN single point, 2 runs (8 atoms): 4 s (60 k-points) and 7 s (240 k-points) on 4 vCPUs (AMD EPYC).", "Our DFT code, r²SCAN single point with band energies, 3 runs (8 atoms): from 4 s (60 k-points, bands at 14 k-points) to 10 s (60 k-points, bands at 100 k-points) on 4 vCPUs (AMD EPYC), summing to 21 s.", "Our DFT code, HSE06 single point with band energies (8 atoms, 96 k-points, bands at 3 k-points): 56 s on 16 vCPUs (AMD EPYC).", "Our DFT code, r²SCAN DFPT Γ-point phonons, permittivity and Born charges with their ground state (8 atoms, 120 k-points, 576-point k-mesh for the density and further k-points of its own for the field's response): 55 s on 16 vCPUs (AMD EPYC).", "pydefect, finite-size charge corrections, 8 runs: 2 to 3 s each on 4 vCPUs, summing to 18 s.", "Its runs, timed or not, include those on the perfect crystal, and the semilocal search for the defect's structures."]}}